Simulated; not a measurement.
{"formula": "Ho3Cu3Sb4", "space_group": "I-43d", "property": "Mössbauer parameters", "of": {"nucleus": "121Sb"}, "method": {"name": "r²SCAN", "program": "our DFT code", "known_error": "In our tests its isomer shifts missed 16 measured ones by 0.5 mm/s on average, and its quadrupole couplings missed 83 measured ones of various elements, three of them Sb's, by 10% in the median."}, "notes": ["The parameters are for atoms at rest. Velocities are for the γ ray of 37.13 keV. The coupling is eQVzz, for the ground level's tabulated quadrupole moment Q of −543 mb (Stone, IAEA, INDC(NDS)-0833, 2021).", "The isomer shift is against InSb, from the density at the nucleus by a straight line that is fitted to the measured shifts of 16 sites. In our tests that line put InSb itself at +0.47 mm/s, and not at zero. How well it ranks similar crystals hasn't been tested. Any hyperfine field from the 4f moments of Ho is left out.", "Spin–orbit coupling is left out, which can move the gradients at and beside Sb. In our tests it moved some heavy elements' by next to nothing, and Bi's in Bi₂Se₃ by over half.", "The remaining notes are on the crystal's structure and ground state.", "Ho is calculated as trivalent, with its 4f electrons held in the core, so their moment and levels are left out. Its PAW file is pslibrary's, regenerated with an added f projector that was set by agreement with VASP.", "With spin–orbit coupling a gap in r²SCAN is usually too narrow, so it needn't be nearer the real one than the gap without.", "The ground state's values with spin–orbit coupling are our DFT code's without it, plus the changes that VASP finds in r²SCAN, since our DFT code can't add it with our PAW files that hold 4f electrons in the core."], "caution": "The crystal's structure or ground state is in some doubt; see the notes after the results.", "structure": {"cell": {"a": 9.512}, "sites": [["Ho", "12a", 0.375, 0, 0.25], ["Cu", "12b", 0.875, 0, 0.25], ["Sb", "16c", 0.0788, 0.0788, 0.0788]], "relaxed_in": "r²SCAN", "starting_structure": "a calculated one from the Materials Project"}, "values": {"sites": {"Sb": {"isomer_shift_mm_per_s": 1.25, "quadrupole_coupling_mm_per_s": 7.29, "Vzz_1e21_V_per_m2": -16.6, "asymmetry": 0, "Vzz_axis": "along ⟨111⟩"}}}, "ground_state": {"method": "r²SCAN", "program": "our DFT code", "energy_above_hull_meV_per_atom": 0, "magnetic_order_without_4f_moments": "none"}, "notes_on_the_results": {"notes": ["By Löwdin's projections, Sb's valence shell holds 1.58 s and 3.88 p electrons, of which the p orbital along the axis of Vzz holds 1.38 electrons, and the two across it 1.25 each on average. These counts move charge from anions to cations, so they compare only between sites with like neighbours, and to about 0.03 electron. In our tests an imbalance of under 0.2 electron followed the gradient poorly. In a few test crystals an s electron was worth about −19 mm/s of shift, and a p electron +1.", "The remaining notes are on the crystal's structure and ground state.", "The ground state's band edges weren't searched for again with spin–orbit coupling, so its gap with that may be too wide.", "Without spin–orbit coupling, a narrow gap in r²SCAN of a compound of Sb, Te, Hg or Tl can be too wide as well as too narrow."]}, "run_times": {"this_property": ["Our DFT code, r²SCAN single point with electric field gradients (20 atoms, 5×5×5 k-mesh): 35 s on 4 vCPUs (AMD EPYC).", "Our DFT code, r²SCAN single point (20 atoms, 5×5×5 k-mesh): 49 s on 4 vCPUs (AMD EPYC).", "Together these used 5.6 vCPU-minutes."]}}